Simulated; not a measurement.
{"material": "Ni(111) on SrF₂(111) (fluorite structure)", "family": "metal films on oxides and halides", "design": {"metal": "Ni(111)", "substrate": "SrF2(111)"}, "interface": "Ni(111) on SrF₂(111) (fluorite structure)", "metal_structure": "fcc", "model": "A clean film on a clean face, at 0 K. It is strained to a common cell with at least six of its atoms to a layer, and never to a smaller one or a multiple of that, even where the two lattices match, so it usually meets the face at many different sites. The work of adhesion is the work to part them, or twice the metal's surface energy if that is less. The contact angle follows from it by the Young–Dupré equation.", "method": "r²SCAN+rVV10 with PAW at 450 eV, in the DFT code. The learned potential PET-MAD searched for the face's reconstruction and the film's placing, and DFT relaxed the lowest that it found, with the ceramic's lower half held and the film's outer layers rigid. There is no dipole correction. Each material's crystal and surface energy, and an insulator's band edges, were calculated once beforehand, and aren't among this design's timed runs.", "check_against_measurements": {"summary": "The work of adhesion was compared with published wetting, mostly read at second hand (Harding 1970, Ogino 1973, Li 1992, Gladkikh 2015, and others). Nearly all is of liquid drops, whose works were divided by 0.78, the median ratio of the liquids' measured tensions to the calculated surface energies. On 46 pairs, changes were 0.73 J/m² off, against 0.84 for predicting none, but changes of substrate alone were no better than predicting none, and Fe, Co and Ni on silica came out about 1 J/m² too low. So the least change is supported only for a change of metal. A single contact angle, fitted to all pairs, does better, at 0.60. Pairs that reacted in the laboratory were left out, though some are allowed here, such as Ti on MgO. The angle was not scored, and the height and the barrier are unchecked. Three pairs that were found later, on Y₂O₃ and BaTiO₃, were missed by 0.4 to 0.6 J/m², and leave those figures nearly as they are. Only 16 of the listed crystals were compared, so the rest are unchecked, as are films of Sb, Bi and compounds.", "properties": {"work of adhesion": {"bar": "missed, with an error in a change of 0.73 J/m² where at most 0.45 was allowed, and 73% of signs right where 80% were needed", "least_change_taken_as_resolved": "0.8 J/m²"}}, "failed": {"a work of adhesion's change between two substrates": "an error in a change of 0.68 J/m², against a bar of 0.45 and 0.60 for predicting no change"}}, "warnings": ["The pair was screened for reactions by a potential with no spin, which can miss this metal's."], "work_of_adhesion_J_per_m2": 0.55, "work_to_part_J_per_m2": 0.55, "work_to_part_before_sides_relax_J_per_m2": 0.64, "work_to_part_by_PET_MAD_J_per_m2": 0.36, "given_back_as_sides_relax_J_per_m2": {"film": 0.07, "ceramic": 0.02}, "contact_angle_degrees": 141, "metal_surface_energy_J_per_m2": 2.47, "ceramic_surface_energy_mean_of_both_faces_J_per_m2": 0.53, "first_layer_above_highest_ceramic_atom_angstrom": 2.22, "first_layer_to_nearest_ceramic_atom": {"Ni–F": {"least_angstrom": 2.13, "mean_angstrom": 2.77, "film_atoms": 19, "film_atoms_near_the_least": 5, "near_means_within_angstrom": 0.35}, "Ni–Sr": {"least_angstrom": 3.2, "mean_angstrom": 3.48, "film_atoms": 19, "film_atoms_near_the_least": 11, "near_means_within_angstrom": 0.35}}, "in_the_top_angstrom_of_a_cell_of_the_bare_face": "1 F and 1 Sr", "area_angstrom2": 100.7, "film_principal_strains": [0.0092, 0.0092], "angle_as_laid_between_film_shortest_in_plane_bond_and_face_shortest_repeat_degrees": 17.5, "k_mesh": [3, 3, 1], "electron_barrier_with_HSE06_edges_eV": 3.45, "ceramic_HSE06_gap_on_its_mesh_eV": 9.11, "barrier_range_over_the_middle_atoms_eV": 0.16, "barrier_definition": "The bulk's HSE06 conduction edge, lined up on the electrostatic potential at the slab's middle atoms, less the slab's r²SCAN+rVV10 Fermi level. The range is the span of those atoms' line-ups. That span is between single sites of a thin, relaxed slab, and isn't the mean's error. In 173 test designs the innermost atoms alone moved the mean by at most about 0.25 eV.", "bulk_HSE06_and_r2SCAN_edges_seconds_on_16_CPUs": 8, "structure_relaxed_by_PET_MAD": {"cell_angstrom": [[-10.188, 3.529, 0.0], [-8.151, -7.059, 0.0], [0.0, 0.0, 27.545]], "elements": ["F", "F", "F", "F", "F", "F", "F", "Sr", "Sr", "Sr", "Sr", "Sr", "Sr", "Sr", "F", "F", "F", "F", "F", "F", "F", "F", "F", "F", "F", "F", "F", "F", "Sr", "Sr", "Sr", "Sr", "Sr", "Sr", "Sr", "F", "F", "F", "F", "F", "F", "F", "F", "F", "F", "F", "F", "F", "F", "Sr", "Sr", "Sr", "Sr", "Sr", "Sr", "Sr", "F", "F", "F", "F", "F", "F", "F", "Ni", "Ni", "Ni", "Ni", "Ni", "Ni", "Ni", "Ni", "Ni", "Ni", "Ni", "Ni", "Ni", "Ni", "Ni", "Ni", "Ni", "Ni", "Ni", "Ni", "Ni", "Ni", "Ni", "Ni", "Ni", "Ni", "Ni", "Ni", "Ni", "Ni", "Ni", "Ni", "Ni", "Ni", "Ni", "Ni", "Ni", "Ni", "Ni", "Ni", "Ni", "Ni", "Ni", "Ni", "Ni", "Ni", "Ni", "Ni", "Ni", "Ni", "Ni", "Ni", "Ni", "Ni", "Ni", "Ni", "Ni", "Ni", "Ni", "Ni", "Ni", "Ni", "Ni", "Ni", "Ni", "Ni", "Ni", "Ni", "Ni", "Ni", "Ni", "Ni", "Ni", "Ni", "Ni", "Ni"], "positions_angstrom": [[-10.182, -1.177, 5.5], [-8.144, 2.352, 5.5], [-6.106, -1.177, 5.5], [-12.219, -4.706, 5.5], [-2.031, -1.177, 5.5], [-8.144, -4.706, 5.5], [-14.257, -1.177, 5.5], [-12.222, -2.353, 6.324], [-10.184, 1.176, 6.324], [-8.146, -2.353, 6.324], [-6.109, 1.176, 6.324], [-4.071, -2.353, 6.324], [-10.184, -5.882, 6.324], [-16.297, -2.353, 6.324], [-14.258, -3.529, 7.172], [-12.22, 0.001, 7.172], [-10.183, -3.529, 7.172], [-8.145, 0.001, 7.172], [-6.108, -3.529, 7.172], [-4.07, 0.001, 7.172], [-18.333, -3.529, 7.172], [-12.224, -2.354, 8.812], [-10.187, 1.176, 8.812], [-8.149, -2.354, 8.812], [-6.111, 1.176, 8.812], [-4.074, -2.354, 8.812], [-10.187, -5.883, 8.812], [-16.3, -2.354, 8.812], [-14.264, -3.529, 9.662], [-12.226, -0.0, 9.662], [-10.188, -3.529, 9.662], [-8.151, -0.0, 9.662], [-6.113, -3.529, 9.662], [-4.075, -0.0, 9.662], [0.0, 0.0, 9.662], [-10.193, -1.171, 10.528], [-8.15, 2.346, 10.529], [-6.104, -1.179, 10.547], [-12.219, -4.706, 10.54], [-2.033, -1.179, 10.528], [-8.147, -4.692, 10.531], [-14.279, -1.182, 10.544], [-14.292, -3.545, 12.19], [-12.28, 0.002, 12.18], [-10.158, -3.52, 12.183], [-8.119, -0.009, 12.184], [-6.13, -3.514, 12.227], [-4.054, -0.03, 12.201], [-10.178, 3.55, 12.166], [-10.228, -1.153, 12.992], [-8.154, 2.342, 13.013], [-6.104, -1.16, 13.035], [-12.186, -4.709, 13.003], [-2.012, -1.196, 13.009], [-8.17, -4.684, 13.009], [-14.287, -1.222, 13.028], [-12.243, -2.376, 13.727], [-10.168, 1.173, 13.736], [-8.191, -2.237, 13.939], [-6.024, 1.195, 13.85], [-4.088, -2.411, 13.927], [-10.121, -5.943, 13.873], [-16.433, -2.35, 13.927], [-20.135, -5.421, 16.18], [-22.491, -6.157, 15.951], [-24.846, -6.93, 16.142], [-14.862, -1.537, 16.193], [-17.19, -2.296, 15.99], [-19.632, -2.986, 16.019], [-21.982, -3.752, 16.145], [-24.336, -4.51, 16.203], [-26.68, -5.284, 15.967], [-29.05, -5.994, 16.151], [-19.071, -0.623, 16.18], [-21.448, -1.328, 16.164], [-23.833, -2.107, 15.982], [-26.168, -2.847, 16.142], [-18.337, -7.102, 16.135], [-20.677, -7.846, 16.142], [-23.252, 0.33, 16.11], [-15.424, -3.96, 16.175], [-17.801, -4.715, 16.106], [-18.75, -5.743, 18.103], [-21.131, -6.486, 18.062], [-23.458, -7.205, 18.065], [-13.492, -1.847, 18.102], [-15.866, -2.587, 18.095], [-18.224, -3.312, 18.0], [-20.572, -4.054, 18.082], [-22.925, -4.827, 18.077], [-25.314, -5.57, 18.08], [-27.65, -6.298, 18.072], [-17.664, -0.936, 18.07], [-20.046, -1.664, 18.093], [-22.434, -2.399, 18.061], [-24.762, -3.13, 18.085], [-27.111, -3.92, 18.047], [-19.288, -8.151, 18.092], [-21.862, 0.013, 18.096], [-24.21, -0.726, 18.077], [-16.408, -5.007, 18.091], [-17.359, -6.056, 20.044], [-19.718, -6.798, 20.044], [-22.078, -7.542, 20.044], [-12.104, -2.155, 20.044], [-14.464, -2.898, 20.044], [-16.823, -3.641, 20.044], [-19.182, -4.384, 20.044], [-21.542, -5.127, 20.044], [-23.901, -5.87, 20.044], [-26.26, -6.613, 20.044], [-16.287, -1.226, 20.044], [-18.646, -1.969, 20.044], [-21.006, -2.712, 20.044], [-23.365, -3.455, 20.044], [-25.724, -4.198, 20.044], [-28.084, -4.941, 20.044], [-20.469, -0.297, 20.044], [-22.829, -1.04, 20.044], [-25.188, -1.783, 20.044], [-20.148, -5.436, 22.045], [-22.507, -6.179, 22.045], [-24.866, -6.922, 22.045], [-14.892, -1.536, 22.045], [-17.252, -2.278, 22.045], [-19.611, -3.022, 22.045], [-21.971, -3.764, 22.045], [-24.33, -4.508, 22.045], [-26.689, -5.251, 22.045], [-29.049, -5.994, 22.045], [-19.075, -0.607, 22.045], [-21.434, -1.35, 22.045], [-23.794, -2.093, 22.045], [-26.153, -2.836, 22.045], [-18.324, -7.108, 22.045], [-20.684, -7.851, 22.045], [-23.258, 0.322, 22.045], [-15.429, -3.95, 22.045], [-17.788, -4.693, 22.045]]}, "structure_relaxed_by_DFT": {"cell_angstrom": [[-10.188, 3.529, 0.0], [-8.151, -7.059, 0.0], [0.0, 0.0, 27.545]], "elements": ["F", "F", "F", "F", "F", "F", "F", "Sr", "Sr", "Sr", "Sr", "Sr", "Sr", "Sr", "F", "F", "F", "F", "F", "F", "F", "F", "F", "F", "F", "F", "F", "F", "Sr", "Sr", "Sr", "Sr", "Sr", "Sr", "Sr", "F", "F", "F", "F", "F", "F", "F", "F", "F", "F", "F", "F", "F", "F", "Sr", "Sr", "Sr", "Sr", "Sr", "Sr", "Sr", "F", "F", "F", "F", "F", "F", "F", "Ni", "Ni", "Ni", "Ni", "Ni", "Ni", "Ni", "Ni", "Ni", "Ni", "Ni", "Ni", "Ni", "Ni", "Ni", "Ni", "Ni", "Ni", "Ni", "Ni", "Ni", "Ni", "Ni", "Ni", "Ni", "Ni", "Ni", "Ni", "Ni", "Ni", "Ni", "Ni", "Ni", "Ni", "Ni", "Ni", "Ni", "Ni", "Ni", "Ni", "Ni", "Ni", "Ni", "Ni", "Ni", "Ni", "Ni", "Ni", "Ni", "Ni", "Ni", "Ni", "Ni", "Ni", "Ni", "Ni", "Ni", "Ni", "Ni", "Ni", "Ni", "Ni", "Ni", "Ni", "Ni", "Ni", "Ni", "Ni", "Ni", "Ni", "Ni", "Ni", "Ni", "Ni", "Ni", "Ni"], "positions_angstrom": [[-10.182, -1.177, 5.5], [-8.144, 2.352, 5.5], [-6.106, -1.177, 5.5], [-12.219, -4.706, 5.5], [-2.031, -1.177, 5.5], [-8.144, -4.706, 5.5], [-14.257, -1.177, 5.5], [-12.222, -2.353, 6.324], [-10.184, 1.176, 6.324], [-8.146, -2.353, 6.324], [-6.109, 1.176, 6.324], [-4.071, -2.353, 6.324], [-10.184, -5.882, 6.324], [-16.297, -2.353, 6.324], [-14.258, -3.529, 7.172], [-12.22, 0.001, 7.172], [-10.183, -3.529, 7.172], [-8.145, 0.001, 7.172], [-6.108, -3.529, 7.172], [-4.07, 0.001, 7.172], [-18.333, -3.529, 7.172], [-12.224, -2.354, 8.812], [-10.187, 1.176, 8.812], [-8.149, -2.354, 8.812], [-6.111, 1.176, 8.812], [-4.074, -2.354, 8.812], [-10.187, -5.883, 8.812], [-16.3, -2.354, 8.812], [-14.264, -3.529, 9.662], [-12.226, 0.0, 9.662], [-10.188, -3.529, 9.662], [-8.151, 0.0, 9.662], [-6.113, -3.529, 9.662], [-4.075, 0.0, 9.662], [0.0, 0.0, 9.662], [-10.19, -1.176, 10.507], [-8.152, 2.349, 10.505], [-6.101, -1.178, 10.521], [-12.218, -4.71, 10.516], [-2.037, -1.18, 10.505], [-8.147, -4.699, 10.51], [-14.282, -1.184, 10.514], [-14.28, -3.559, 12.15], [-12.277, -0.011, 12.14], [-10.158, -3.539, 12.158], [-8.109, -0.01, 12.151], [-6.138, -3.508, 12.182], [-4.057, -0.02, 12.17], [-10.19, 3.547, 12.138], [-10.219, -1.168, 12.971], [-8.153, 2.344, 12.982], [-6.101, -1.163, 13.015], [-12.187, -4.714, 12.985], [-2.02, -1.21, 12.983], [-8.162, -4.694, 12.994], [-14.292, -1.218, 12.993], [-12.251, -2.381, 13.691], [-10.172, 1.158, 13.661], [-8.181, -2.246, 13.904], [-6.031, 1.198, 13.843], [-4.088, -2.407, 13.852], [-10.122, -5.958, 13.854], [-16.389, -2.36, 13.815], [-20.137, -5.419, 16.192], [-22.493, -6.153, 15.966], [-24.849, -6.921, 16.163], [-14.867, -1.524, 16.194], [-17.206, -2.276, 16.035], [-19.627, -2.984, 16.027], [-21.975, -3.746, 16.163], [-24.329, -4.502, 16.211], [-26.676, -5.268, 15.982], [-29.049, -5.987, 16.158], [-19.069, -0.6, 16.194], [-21.437, -1.325, 16.175], [-23.824, -2.096, 15.996], [-26.164, -2.827, 16.162], [-18.326, -7.086, 16.134], [-20.662, -7.839, 16.147], [-23.246, 0.348, 16.109], [-15.419, -3.942, 16.181], [-17.791, -4.689, 16.134], [-18.743, -5.733, 18.135], [-21.119, -6.474, 18.089], [-23.454, -7.205, 18.091], [-13.489, -1.833, 18.12], [-15.856, -2.573, 18.126], [-18.218, -3.309, 18.043], [-20.564, -4.051, 18.097], [-22.924, -4.816, 18.104], [-25.299, -5.549, 18.108], [-27.642, -6.283, 18.101], [-17.669, -0.917, 18.097], [-20.033, -1.653, 18.122], [-22.411, -2.387, 18.087], [-24.748, -3.126, 18.114], [-27.105, -3.897, 18.069], [-19.276, -8.143, 18.109], [-21.857, 0.022, 18.117], [-24.204, -0.72, 18.079], [-16.391, -4.99, 18.113], [-17.352, -6.042, 20.086], [-19.711, -6.786, 20.086], [-22.07, -7.528, 20.086], [-12.096, -2.142, 20.086], [-14.456, -2.885, 20.086], [-16.815, -3.628, 20.086], [-19.175, -4.371, 20.086], [-21.534, -5.114, 20.086], [-23.893, -5.857, 20.086], [-26.253, -6.6, 20.086], [-16.279, -1.213, 20.086], [-18.638, -1.956, 20.086], [-20.998, -2.699, 20.086], [-23.357, -3.442, 20.086], [-25.716, -4.185, 20.086], [-28.076, -4.928, 20.086], [-20.462, -0.284, 20.086], [-22.821, -1.027, 20.086], [-25.18, -1.77, 20.086], [-20.14, -5.423, 22.087], [-22.499, -6.166, 22.087], [-24.858, -6.909, 22.087], [-14.885, -1.522, 22.087], [-17.244, -2.266, 22.087], [-19.604, -3.008, 22.087], [-21.963, -3.752, 22.087], [-24.322, -4.495, 22.087], [-26.682, -5.238, 22.087], [-29.041, -5.981, 22.087], [-19.067, -0.594, 22.087], [-21.427, -1.337, 22.087], [-23.786, -2.08, 22.087], [-26.146, -2.823, 22.087], [-18.317, -7.095, 22.087], [-20.676, -7.838, 22.087], [-23.25, 0.335, 22.087], [-15.421, -3.937, 22.087], [-17.78, -4.68, 22.087]]}, "run_times": ["search of a film's placings with PET-MAD (139 atoms): 112 s on 16 vCPUs (AMD EPYC).", "r²SCAN+rVV10 relaxation of a slab (139 atoms): 3,012 s on 60 vCPUs (Intel Xeon).", "r²SCAN+rVV10 relaxation of a slab, 4 runs (63 to 76 atoms): 36 to 438 s each on 16 vCPUs (AMD EPYC, Intel Xeon).", "r²SCAN+rVV10 levels of a slab (139 atoms): 205 s on 60 vCPUs (AMD EPYC)."]}